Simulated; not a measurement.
{"formula": "Fr2KMn2F7", "space_group": "I4/mmm", "property": "Bader charges", "method": {"name": "r²SCAN+U (U = 1.7 eV on Mn), with Bader's analysis of the density", "program": "our DFT code", "known_error": "In our tests on over 100 crystals, our DFT code's and VASP's mean charges of an element differed by 0.01 e in the median, and by about 0.3 e at most, in perchlorates, where our DFT code's match a calculation with all the electrons."}, "notes": ["A Bader charge is not an oxidation state: in a salt it's usually smaller, and in an alloy it also counts how the atoms share the space.", "Our own script averages the atoms' charges, and gives any maximum of the density on a bond between two like atoms of a non-metal or metalloid to those atoms.", "The values leave out spin–orbit coupling.", "The remaining notes are on the crystal's structure and ground state.", "Nearly all the compounds of Fr from which the hull is built are copies of like elements' compounds, so a missing competing phase is likelier than usual.", "In our tests on five chlorides and bromides, the gap in r²SCAN with a U was up to 1.5 eV too narrow. We have tested no fluoride, whose gap may be several eV too narrow.", "r²SCAN+U can choose the wrong magnetic order, or give one to a crystal that really has none."], "structure": {"cell": {"a": 4.305, "c": 23.544}, "sites": [["Fr", "4e", 0, 0, 0.1839], ["K", "2a", 0, 0, 0], ["Mn", "4e", 0, 0, 0.4119], ["F", "2b", 0, 0, 0.5], ["F", "4e", 0, 0, 0.3226], ["F", "8g", 0, 0.5, 0.0857]], "relaxed_in": "r²SCAN+U (U = 1.7 eV on Mn)", "starting_structure": "a guess, made by putting other elements into another crystal's structure, with its cell estimated from like compounds, by learned potentials and a fit to DFT's volumes"}, "values": {"mean_charges_e": {"Fr": 0.92, "K": 0.91, "Mn": 1.64, "F": -0.86}, "mean_basin_volumes_Å3": {"Fr": 36.9, "K": 19.4, "Mn": 9.8, "F": 15.1}}, "ground_state": {"method": "r²SCAN+U", "program": "our DFT code", "energy_above_hull_meV_per_atom": 4, "magnetic_order": "antiferromagnetic"}, "run_times": {"this_property": ["Our DFT code, r²SCAN+U single point with Bader charges (24 atoms, 100 k-points, spin-polarised): 20 s on 16 vCPUs (AMD EPYC)."]}}